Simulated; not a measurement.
{"material": "amorphous Zr₀.₉Si₀.₁O₂ on Ga₂AsP", "family": "amorphous insulators on silicon, germanium and other cubic channels", "design": {"channel": "Ga2AsP", "host": "Zr", "guest": "Si", "share": 0.1, "nitrogen": 0}, "what": "one periodic stack of amorphous Zr₀.₉Si₀.₁O₂ and Ga₂AsP(001), with two interfaces", "formula": "Ga48Zr36As20O92P20Si4", "method": "A stack is periodic, with two abrupt interfaces on Ga₂AsP(001), and has no native oxide, interlayer, hydrogen or fixed charge. Both of the channel's faces end in Ga. The insulator has just enough extra anions to take the electrons of the faces' cut bonds. The channel is an unstrained, ordered cell of eight atoms, and not a random alloy. The insulator was melted and quenched between the faces by the learned potential PET-MAD, with every mass set to 25 u, under restraints that keep the channel whole, its back bonds free of anions, the anions apart and the film unpolarised. Then r²SCAN relaxed it for up to about eight steps at one k-point, with the channel's inner planes held, and lined up the two sides by the potentials at their atoms. The insulator's edges are medians over 6 cells of the glass alone, which PET-MAD quenched and r²SCAN relaxed. They are from PBE0 with 1/ε∞ of exact exchange, in one snapshot of PET-MAD's zero-point and 300 K vibrations. The channel's edges are HSE06's at r²SCAN's lattice, with the valence edge raised as spin–orbit coupling raises r²SCAN's. The code is our DFT code, but for the channel's lattice and spin–orbit shift and the glass's ε∞, which are VASP's.", "check_against_measurements": {"summary": "This method failed its check, against internal photoemission from one group on 12 channels and photoemission from seven groups on silicon. Between channels, a change in the insulator's conduction edge over the channel's valence edge was 0.68 eV off (root mean square), where 0.5 was allowed and predicting no change gives 0.70. A change of insulator was 0.69 eV off for electrons, against 0.64, and 0.87 for holes, against 0.92. Without silica, both were about twice as far off as predicting no change. Against internal photoemission, the conduction edges of insulators other than silica lay 0.5 eV too low on silicon, on average, and 0.5 eV too high on germanium. Barriers for holes were 0.7 eV too high on average, and Al₂O₃'s and HfO₂'s on silicon 0.9 to 2.3 eV too high. Nine of the alloy channels weren't compared, SiGe among them. The channel's gap, which the barrier for electrons subtracts, is unchecked, as are the density, the permittivity and the bonds.", "properties": {}}, "caveats": ["The potential feels no long-range field, and it sets where the ions near the interface end up, and so the interface's dipole. Melting eight pairs again in r²SCAN moved their mean barriers by up to 0.7 eV, and the standard errors leave that out.", "A stack has a gap if r²SCAN gives it over 0.3 eV at its one k-point. The others are averaged in, and the mean is unsound if they are the majority.", "By our own rule, a cell is partly crystallised if its cations' strongest Bragg peak is over half a perfect crystal's. Glassy ones have 0.15 to 0.4 of it, and some lie between.", "The hybrid's gaps of these glasses can miss those of real films by about 2 eV either way. Silica's is 9.9 eV against a measured 8.9 (Afanas'ev and Stesmans, 2000)."], "this_stack": {"electron_barrier_ev": 1.108, "hole_barrier_ev": 2.777, "r2scan_gap_at_one_k_point_ev": 1.735}, "mean_of_all_stacks": {"electron_barrier_ev": 1.263, "hole_barrier_ev": 2.621, "percent_with_a_gap": 100.0}, "partly_crystallised": false, "strongest_bragg_peak_of_the_cations": 0.249, "mean_atom_of_the_channel_faces": {"bonds_to_insulator_anions": 2.062, "bonds_to_insulator_cations": 0.0, "bonds_along_the_face": 0.0, "share_with_under_four_bonds": 0.062}, "largest_force_left_ev_angstrom": 0.097, "quench_ps": 13.8, "structure_from_learned_potential": {"lattice_angstrom": [[11.115, 0.0, 0.0], [0.0, 11.115, 0.0], [0.0, 0.0, 30.134]], "sites_fractional": [["Ga", 0.9619, 0.9633, 0.4661], ["Ga", 0.2514, 0.2412, 0.4738], ["Ga", 0.9455, 0.4543, 0.4664], ["Ga", 0.2568, 0.7249, 0.4746], ["Ga", 0.5258, 0.0148, 0.4708], ["Ga", 0.7506, 0.239, 0.4577], ["Ga", 0.5324, 0.536, 0.457], ["Ga", 0.7474, 0.7634, 0.4404], ["P", 0.1214, 0.3705, 0.4248], ["As", 0.3747, 0.1213, 0.4219], ["P", 0.1199, 0.8567, 0.4268], ["As", 0.37, 0.6253, 0.4154], ["P", 0.621, 0.3721, 0.4169], ["As", 0.884, 0.1168, 0.414], ["P", 0.6084, 0.8885, 0.4089], ["As", 0.879, 0.6126, 0.4124], ["Ga", 0.0108, 0.2506, 0.3712], ["Ga", 0.2428, 0.9953, 0.3747], ["Ga", 0.0073, 0.7467, 0.3706], ["Ga", 0.2381, 0.4933, 0.3722], ["Ga", 0.4967, 0.2471, 0.371], ["Ga", 0.7457, 0.0026, 0.3676], ["Ga", 0.4988, 0.7502, 0.3674], ["Ga", 0.742, 0.4959, 0.3683], ["P", 0.125, 0.125, 0.3228], ["As", 0.375, 0.375, 0.3228], ["P", 0.125, 0.625, 0.3228], ["As", 0.375, 0.875, 0.3228], ["P", 0.625, 0.125, 0.3228], ["As", 0.875, 0.375, 0.3228], ["P", 0.625, 0.625, 0.3228], ["As", 0.875, 0.875, 0.3228], ["Ga", 0.0044, 0.0, 0.2766], ["Ga", 0.2456, 0.25, 0.2766], ["Ga", 0.0044, 0.5, 0.2766], ["Ga", 0.2456, 0.75, 0.2766], ["Ga", 0.5044, 0.0, 0.2766], ["Ga", 0.7456, 0.25, 0.2766], ["Ga", 0.5044, 0.5, 0.2766], ["Ga", 0.7456, 0.75, 0.2766], ["P", 0.125, 0.375, 0.2305], ["As", 0.375, 0.125, 0.2305], ["P", 0.125, 0.875, 0.2305], ["As", 0.375, 0.625, 0.2305], ["P", 0.625, 0.375, 0.2305], ["As", 0.875, 0.125, 0.2305], ["P", 0.625, 0.875, 0.2305], ["As", 0.875, 0.625, 0.2305], ["Ga", 0.0044, 0.25, 0.1844], ["Ga", 0.2456, 0.0, 0.1844], ["Ga", 0.0044, 0.75, 0.1844], ["Ga", 0.2456, 0.5, 0.1844], ["Ga", 0.5044, 0.25, 0.1844], ["Ga", 0.7456, 0.0, 0.1844], ["Ga", 0.5044, 0.75, 0.1844], ["Ga", 0.7456, 0.5, 0.1844], ["P", 0.125, 0.125, 0.1383], ["As", 0.375, 0.375, 0.1383], ["P", 0.125, 0.625, 0.1383], ["As", 0.375, 0.875, 0.1383], ["P", 0.625, 0.125, 0.1383], ["As", 0.875, 0.375, 0.1383], ["P", 0.625, 0.625, 0.1383], ["As", 0.875, 0.875, 0.1383], ["Ga", 0.0034, 0.9989, 0.0913], ["Ga", 0.2565, 0.2436, 0.0933], ["Ga", 0.0064, 0.4998, 0.0946], ["Ga", 0.2526, 0.7509, 0.0894], ["Ga", 0.5058, 0.9975, 0.0891], ["Ga", 0.7457, 0.2507, 0.0927], ["Ga", 0.4996, 0.5062, 0.0913], ["Ga", 0.7471, 0.7523, 0.0903], ["P", 0.1429, 0.3834, 0.0531], ["As", 0.3777, 0.1262, 0.0408], ["P", 0.1229, 0.8718, 0.045], ["As", 0.3981, 0.6414, 0.0384], ["P", 0.6184, 0.3731, 0.0479], ["As", 0.8865, 0.1396, 0.0442], ["P", 0.6263, 0.8712, 0.0402], ["As", 0.8818, 0.6193, 0.0472], ["Ga", 0.0422, 0.2625, 0.0045], ["Ga", 0.2226, 0.0131, 0.9998], ["Ga", 0.0181, 0.7307, 0.9988], ["Ga", 0.2505, 0.5142, 0.0051], ["Ga", 0.518, 0.2464, 0.9948], ["Ga", 0.7253, 0.0343, 0.0078], ["Ga", 0.5548, 0.715, 0.976], ["Ga", 0.7466, 0.4912, 0.006], ["O", 0.969, 0.554, 0.5142], ["O", 0.6995, 0.6204, 0.9689], ["O", 0.7358, 0.3669, 0.6149], ["Zr", 0.0855, 0.0847, 0.5637], ["O", 0.8069, 0.523, 0.8053], ["O", 0.2273, 0.6069, 0.5226], ["O", 0.155, 0.4178, 0.5737], ["O", 0.2643, 0.7049, 0.6879], ["Zr", 0.2852, 0.9769, 0.8905], ["O", 0.0435, 0.7424, 0.5937], ["O", 0.7887, 0.2489, 0.7769], ["O", 0.0615, 0.5223, 0.7218], ["Zr", 0.7742, 0.8249, 0.8242], ["O", 0.7855, 0.495, 0.7078], ["Zr", 0.9743, 0.4751, 0.8243], ["O", 0.1429, 0.1763, 0.6193], ["O", 0.483, 0.0858, 0.6845], ["O", 0.1152, 0.5995, 0.9791], ["O", 0.8337, 0.7964, 0.7635], ["O", 0.9756, 0.5069, 0.6227], ["O", 0.2009, 0.3931, 0.6638], ["O", 0.2019, 0.1653, 0.7768], ["O", 0.3323, 0.8378, 0.5071], ["O", 0.3646, 0.2683, 0.6126], ["O", 0.5207, 0.3227, 0.9402], ["Zr", 0.0541, 0.1685, 0.9102], ["O", 0.8184, 0.7295, 0.6604], ["Zr", 0.3985, 0.893, 0.5626], ["O", 0.4876, 0.6101, 0.9289], ["O", 0.4765, 0.5626, 0.5153], ["O", 0.9792, 0.9311, 0.6468], ["Zr", 0.4147, 0.5343, 0.7796], ["O", 0.1903, 0.9131, 0.8321], ["O", 0.0985, 0.3634, 0.8696], ["O", 0.5089, 0.7437, 0.5847], ["O", 0.4632, 0.0431, 0.6047], ["O", 0.769, 0.1581, 0.6491], ["O", 0.0367, 0.3335, 0.9491], ["Zr", 0.4394, 0.6907, 0.6524], ["Zr", 0.8485, 0.1596, 0.8342], ["O", 0.587, 0.8605, 0.8277], ["Zr", 0.8231, 0.1816, 0.7134], ["O", 0.9212, 0.2296, 0.588], ["O", 0.6679, 0.1063, 0.4862], ["Si", 0.0035, 0.8502, 0.9072], ["O", 0.7121, 0.692, 0.8691], ["O", 0.2862, 0.2058, 0.7], ["O", 0.4879, 0.1323, 0.7814], ["Zr", 0.8749, 0.8191, 0.6093], ["O", 0.862, 0.1595, 0.9065], ["Zr", 0.3494, 0.4731, 0.5479], ["O", 0.6416, 0.2721, 0.7083], ["O", 0.7851, 0.4038, 0.9537], ["Zr", 0.9181, 0.8894, 0.7162], ["O", 0.8516, 0.3401, 0.8535], ["Zr", 0.2241, 0.2888, 0.8287], ["O", 0.6454, 0.6578, 0.4714], ["O", 0.2217, 0.1573, 0.8795], ["Zr", 0.1486, 0.3231, 0.7278], ["Zr", 0.7433, 0.9759, 0.5332], ["O", 0.2931, 0.6743, 0.7822], ["O", 0.9511, 0.0605, 0.7458], ["Zr", 0.6265, 0.6991, 0.5372], ["O", 0.5392, 0.8328, 0.6681], ["Zr", 0.0727, 0.5791, 0.5618], ["O", 0.2252, 0.9633, 0.679], ["Zr", 0.4851, 0.1993, 0.5628], ["O", 0.6774, 0.1691, 0.5693], ["Si", 0.7776, 0.2297, 0.6027], ["O", 0.7833, 0.7886, 0.5508], ["O", 0.8457, 0.3408, 0.4886], ["Zr", 0.0511, 0.3333, 0.6234], ["Zr", 0.6239, 0.9864, 0.6578], ["O", 0.0723, 0.6272, 0.8076], ["Zr", 0.9217, 0.5784, 0.6805], ["O", 0.4734, 0.5841, 0.8401], ["O", 0.0722, 0.9805, 0.9122], ["O", 0.3567, 0.5128, 0.6163], ["O", 0.3139, 0.7832, 0.6123], ["O", 0.2216, 0.9781, 0.5863], ["Zr", 0.4205, 0.4593, 0.9019], ["O", 0.0195, 0.115, 0.8383], ["O", 0.0288, 0.7359, 0.6897], ["Zr", 0.6971, 0.3884, 0.8155], ["O", 0.5331, 0.3861, 0.5712], ["O", 0.6571, 0.2065, 0.8551], ["Zr", 0.7682, 0.559, 0.9078], ["O", 0.1518, 0.1591, 0.5129], ["O", 0.3528, 0.8028, 0.8749], ["O", 0.9093, 0.8548, 0.8659], ["O", 0.3791, 0.3563, 0.8485], ["O", 0.4477, 0.0405, 0.876], ["O", 0.1048, 0.7484, 0.8971], ["Zr", 0.1432, 0.6794, 0.7414], ["Si", 0.3398, 0.3872, 0.6449], ["Zr", 0.3039, 0.0917, 0.6463], ["O", 0.0622, 0.3512, 0.7869], ["O", 0.3581, 0.3129, 0.517], ["O", 0.6481, 0.4373, 0.8811], ["O", 0.7549, 0.0091, 0.8213], ["Zr", 0.1048, 0.0185, 0.7889], ["O", 0.5603, 0.4145, 0.7699], ["Zr", 0.5237, 0.746, 0.878], ["O", 0.9855, 0.2813, 0.69], ["Zr", 0.213, 0.7134, 0.846], ["O", 0.5805, 0.8947, 0.521], ["O", 0.5693, 0.8294, 0.9335], ["Zr", 0.7051, 0.2699, 0.9183], ["Zr", 0.1129, 0.4938, 0.9208], ["O", 0.247, 0.556, 0.8793], ["O", 0.5872, 0.5398, 0.6395], ["O", 0.7351, 0.9523, 0.6038], ["O", 0.4387, 0.3804, 0.6843], ["Zr", 0.5667, 0.0505, 0.8303], ["O", 0.6526, 0.1495, 0.9722], ["O", 0.2838, 0.4374, 0.951], ["Zr", 0.1609, 0.8253, 0.6455], ["O", 0.8156, 0.8859, 0.4752], ["O", 0.9398, 0.807, 0.9534], ["O", 0.4887, 0.5974, 0.7197], ["Si", 0.6383, 0.4637, 0.596], ["O", 0.0787, 0.8594, 0.7543], ["O", 0.4332, 0.0717, 0.5216], ["Zr", 0.4655, 0.2216, 0.7255], ["O", 0.9465, 0.5466, 0.8921], ["O", 0.1186, 0.1323, 0.9771], ["O", 0.2999, 0.9504, 0.9535], ["O", 0.7043, 0.5575, 0.5647], ["O", 0.2908, 0.3986, 0.7658], ["O", 0.7526, 0.9986, 0.7065], ["Zr", 0.6124, 0.4605, 0.7021], ["O", 0.9417, 0.0014, 0.5314]]}, "structure_after_r2scan": {"lattice_angstrom": [[11.115, 0.0, 0.0], [0.0, 11.115, 0.0], [0.0, 0.0, 30.134]], "sites_fractional": [["Ga", 0.961, 0.9629, 0.4652], ["Ga", 0.2509, 0.2411, 0.4717], ["Ga", 0.945, 0.4541, 0.4654], ["Ga", 0.2557, 0.7217, 0.4736], ["Ga", 0.5246, 0.013, 0.4697], ["Ga", 0.7503, 0.2378, 0.4574], ["Ga", 0.5318, 0.5339, 0.4562], ["Ga", 0.7477, 0.7616, 0.4404], ["P", 0.1213, 0.3711, 0.4241], ["As", 0.3747, 0.1207, 0.4208], ["P", 0.1192, 0.8557, 0.4264], ["As", 0.3703, 0.6241, 0.4145], ["P", 0.6208, 0.3708, 0.4167], ["As", 0.8838, 0.1162, 0.4135], ["P", 0.6091, 0.8871, 0.4086], ["As", 0.879, 0.6122, 0.412], ["Ga", 0.0108, 0.2502, 0.3711], ["Ga", 0.2419, 0.9944, 0.3744], ["Ga", 0.0071, 0.7463, 0.3703], ["Ga", 0.2376, 0.4932, 0.3717], ["Ga", 0.497, 0.2464, 0.3706], ["Ga", 0.7452, 0.0022, 0.3674], ["Ga", 0.4987, 0.7496, 0.3673], ["Ga", 0.7411, 0.4955, 0.3682], ["P", 0.125, 0.125, 0.3228], ["As", 0.375, 0.375, 0.3228], ["P", 0.125, 0.625, 0.3228], ["As", 0.375, 0.875, 0.3228], ["P", 0.625, 0.125, 0.3228], ["As", 0.875, 0.375, 0.3228], ["P", 0.625, 0.625, 0.3228], ["As", 0.875, 0.875, 0.3228], ["Ga", 0.0044, 0.0, 0.2766], ["Ga", 0.2456, 0.25, 0.2766], ["Ga", 0.0044, 0.5, 0.2766], ["Ga", 0.2456, 0.75, 0.2766], ["Ga", 0.5044, 0.0, 0.2766], ["Ga", 0.7456, 0.25, 0.2766], ["Ga", 0.5044, 0.5, 0.2766], ["Ga", 0.7456, 0.75, 0.2766], ["P", 0.125, 0.375, 0.2305], ["As", 0.375, 0.125, 0.2305], ["P", 0.125, 0.875, 0.2305], ["As", 0.375, 0.625, 0.2305], ["P", 0.625, 0.375, 0.2305], ["As", 0.875, 0.125, 0.2305], ["P", 0.625, 0.875, 0.2305], ["As", 0.875, 0.625, 0.2305], ["Ga", 0.0044, 0.25, 0.1844], ["Ga", 0.2456, 0.0, 0.1844], ["Ga", 0.0044, 0.75, 0.1844], ["Ga", 0.2456, 0.5, 0.1844], ["Ga", 0.5044, 0.25, 0.1844], ["Ga", 0.7456, 0.0, 0.1844], ["Ga", 0.5044, 0.75, 0.1844], ["Ga", 0.7456, 0.5, 0.1844], ["P", 0.125, 0.125, 0.1383], ["As", 0.375, 0.375, 0.1383], ["P", 0.125, 0.625, 0.1383], ["As", 0.375, 0.875, 0.1383], ["P", 0.625, 0.125, 0.1383], ["As", 0.875, 0.375, 0.1383], ["P", 0.625, 0.625, 0.1383], ["As", 0.875, 0.875, 0.1383], ["Ga", 0.0031, 0.9986, 0.0915], ["Ga", 0.2553, 0.2439, 0.0932], ["Ga", 0.0049, 0.5014, 0.0944], ["Ga", 0.2513, 0.7511, 0.0896], ["Ga", 0.5053, 0.9977, 0.0891], ["Ga", 0.7458, 0.2494, 0.0926], ["Ga", 0.4998, 0.5056, 0.0914], ["Ga", 0.7452, 0.753, 0.0901], ["P", 0.14, 0.3829, 0.0529], ["As", 0.375, 0.1247, 0.0403], ["P", 0.1212, 0.8711, 0.0446], ["As", 0.3954, 0.6398, 0.0381], ["P", 0.6167, 0.3709, 0.0478], ["As", 0.8841, 0.1361, 0.0434], ["P", 0.6221, 0.8696, 0.0395], ["As", 0.8789, 0.6198, 0.0464], ["Ga", 0.0393, 0.2587, 0.0053], ["Ga", 0.2203, 0.0123, 0.9987], ["Ga", 0.0149, 0.7312, 0.9982], ["Ga", 0.2466, 0.5132, 0.0048], ["Ga", 0.5148, 0.2454, 0.9947], ["Ga", 0.7218, 0.0321, 0.007], ["Ga", 0.5467, 0.7138, 0.9757], ["Ga", 0.743, 0.4911, 0.0058], ["O", 0.9667, 0.5554, 0.513], ["O", 0.6919, 0.6194, 0.9685], ["O", 0.7288, 0.3669, 0.6152], ["Zr", 0.0871, 0.0831, 0.5607], ["O", 0.8015, 0.5155, 0.8033], ["O", 0.2243, 0.6031, 0.5209], ["O", 0.1502, 0.4144, 0.5723], ["O", 0.2555, 0.7015, 0.6875], ["Zr", 0.2735, 0.9708, 0.8895], ["O", 0.0409, 0.7415, 0.5928], ["O", 0.7827, 0.2451, 0.777], ["O", 0.0584, 0.5163, 0.7199], ["Zr", 0.7655, 0.8224, 0.8236], ["O", 0.7795, 0.49, 0.7064], ["Zr", 0.966, 0.4713, 0.8253], ["O", 0.1378, 0.1732, 0.617], ["O", 0.4764, 0.0857, 0.6838], ["O", 0.1113, 0.5988, 0.9782], ["O", 0.8247, 0.794, 0.763], ["O", 0.9717, 0.5039, 0.6212], ["O", 0.1964, 0.3899, 0.6624], ["O", 0.1932, 0.164, 0.7753], ["O", 0.3321, 0.8338, 0.5062], ["O", 0.3588, 0.2664, 0.6107], ["O", 0.5151, 0.3213, 0.9397], ["Zr", 0.0479, 0.1701, 0.91], ["O", 0.8125, 0.7206, 0.657], ["Zr", 0.3947, 0.8925, 0.5614], ["O", 0.4799, 0.6069, 0.9281], ["O", 0.473, 0.5616, 0.5139], ["O", 0.9728, 0.9244, 0.6474], ["Zr", 0.4082, 0.5308, 0.7789], ["O", 0.1809, 0.9091, 0.83], ["O", 0.0894, 0.3543, 0.8707], ["O", 0.5015, 0.7402, 0.5831], ["O", 0.4626, 0.0428, 0.6039], ["O", 0.7632, 0.157, 0.6483], ["O", 0.029, 0.3318, 0.9502], ["Zr", 0.4334, 0.6892, 0.6508], ["Zr", 0.8401, 0.1543, 0.8344], ["O", 0.5787, 0.8579, 0.8275], ["Zr", 0.8165, 0.1797, 0.7129], ["O", 0.9143, 0.2323, 0.5872], ["O", 0.6672, 0.1045, 0.4852], ["Si", 0.9946, 0.852, 0.9069], ["O", 0.7038, 0.6873, 0.8677], ["O", 0.2798, 0.2039, 0.6984], ["O", 0.4807, 0.1299, 0.7808], ["Zr", 0.8702, 0.8156, 0.6079], ["O", 0.857, 0.1579, 0.9061], ["Zr", 0.3471, 0.4708, 0.5465], ["O", 0.6352, 0.2698, 0.708], ["O", 0.7794, 0.4034, 0.9531], ["Zr", 0.9094, 0.8868, 0.7153], ["O", 0.8442, 0.3365, 0.8531], ["Zr", 0.2162, 0.2845, 0.8282], ["O", 0.6434, 0.6565, 0.4704], ["O", 0.2133, 0.1523, 0.8777], ["Zr", 0.1425, 0.3225, 0.7268], ["Zr", 0.7414, 0.9746, 0.5322], ["O", 0.2833, 0.6672, 0.7817], ["O", 0.9434, 0.0574, 0.7444], ["Zr", 0.6218, 0.6981, 0.5362], ["O", 0.5316, 0.8325, 0.6659], ["Zr", 0.0702, 0.5773, 0.5607], ["O", 0.2189, 0.9618, 0.6758], ["Zr", 0.4825, 0.1978, 0.5615], ["O", 0.6736, 0.1701, 0.5683], ["Si", 0.7722, 0.2305, 0.6023], ["O", 0.7794, 0.787, 0.5494], ["O", 0.8461, 0.3404, 0.4875], ["Zr", 0.0468, 0.3303, 0.6218], ["Zr", 0.6166, 0.9865, 0.6561], ["O", 0.0605, 0.6256, 0.8066], ["Zr", 0.9153, 0.5724, 0.6787], ["O", 0.4657, 0.5803, 0.8397], ["O", 0.0639, 0.9816, 0.9112], ["O", 0.3508, 0.5108, 0.6149], ["O", 0.3068, 0.7818, 0.6116], ["O", 0.2265, 0.9825, 0.5823], ["Zr", 0.4146, 0.4552, 0.9018], ["O", 0.0114, 0.1131, 0.8363], ["O", 0.0188, 0.7289, 0.6898], ["Zr", 0.6896, 0.3833, 0.815], ["O", 0.5281, 0.3853, 0.5703], ["O", 0.6497, 0.2028, 0.8554], ["Zr", 0.7604, 0.5585, 0.9082], ["O", 0.1488, 0.1571, 0.509], ["O", 0.3437, 0.7981, 0.8729], ["O", 0.8992, 0.8556, 0.866], ["O", 0.37, 0.3543, 0.8479], ["O", 0.4353, 0.0363, 0.8743], ["O", 0.098, 0.753, 0.8961], ["Zr", 0.1334, 0.6745, 0.7412], ["Si", 0.3349, 0.3848, 0.6433], ["Zr", 0.3007, 0.0905, 0.6449], ["O", 0.0615, 0.3545, 0.7874], ["O", 0.3568, 0.3117, 0.5149], ["O", 0.6432, 0.4349, 0.8806], ["O", 0.7455, 0.0064, 0.8194], ["Zr", 0.0971, 0.0159, 0.7874], ["O", 0.5541, 0.4109, 0.7692], ["Zr", 0.5149, 0.7424, 0.8771], ["O", 0.9797, 0.279, 0.6892], ["Zr", 0.2028, 0.7079, 0.8454], ["O", 0.5795, 0.8928, 0.5197], ["O", 0.5603, 0.826, 0.9321], ["Zr", 0.7001, 0.2688, 0.9184], ["Zr", 0.1051, 0.4875, 0.9219], ["O", 0.2331, 0.5504, 0.878], ["O", 0.5803, 0.5394, 0.6387], ["O", 0.7314, 0.9506, 0.6028], ["O", 0.4352, 0.3766, 0.682], ["Zr", 0.5575, 0.0481, 0.8301], ["O", 0.6494, 0.1494, 0.9719], ["O", 0.2782, 0.435, 0.9505], ["Zr", 0.154, 0.8183, 0.6463], ["O", 0.8157, 0.8849, 0.4744], ["O", 0.9334, 0.8081, 0.9534], ["O", 0.4826, 0.5936, 0.7193], ["Si", 0.6322, 0.4636, 0.5955], ["O", 0.0719, 0.8581, 0.7519], ["O", 0.4322, 0.0695, 0.5204], ["Zr", 0.4568, 0.221, 0.7254], ["O", 0.9396, 0.5442, 0.8922], ["O", 0.1174, 0.1326, 0.9759], ["O", 0.2921, 0.9441, 0.9522], ["O", 0.6988, 0.5565, 0.5639], ["O", 0.2895, 0.3929, 0.7633], ["O", 0.7465, 0.9959, 0.7048], ["Zr", 0.6063, 0.4573, 0.7011], ["O", 0.9407, 0.0002, 0.5305]]}, "definitions": "The barrier for holes is the channel's valence edge less the insulator's, and that for electrons is the insulator's conduction edge less the channel's. By our own rule, the glass's valence edge passes over one filled level for every 20 anions, which in oxides usually puts it 0.2 to 0.7 eV under the highest, and with nitrogen can put it further. Its conduction edge passes over up to as many empty levels that are spread over fewer than ten atoms.", "run_times": ["r²SCAN and HSE06 on the channel's crystal in our DFT code (8 atoms): 49 s on 16 vCPUs (AMD EPYC).", "melt, quench and vibrations of the glass with PET-MAD, 6 runs (99 atoms): 1,009 to 1,249 s each on 4 vCPUs (Intel Xeon).", "r²SCAN relaxation of the glass in our DFT code, 6 runs (99 atoms): 98 to 351 s each on 16 vCPUs (AMD EPYC, Intel Xeon).", "levels of the glass in our DFT code, once with HSE06 and twice with dielectric-dependent PBE0, 6 runs (99 atoms): 183 to 368 s each on 16 vCPUs (AMD EPYC).", "melt and quench of the insulator on the channel with PET-MAD, 10 runs (220 atoms): 783 to 2,062 s each on 16 vCPUs (AMD EPYC, Intel Xeon).", "r²SCAN relaxation of the stack in our DFT code, 10 runs (220 atoms): 161 to 301 s each on 16 vCPUs (AMD EPYC)."]}